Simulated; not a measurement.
{"formula": "Ba2NiIrO6", "space_group": "Fm-3m", "property": "band gap and magnetic moments under pressure", "method": {"name": "r²SCAN+U (U = 2.4 eV on Ni), from cells of slightly less and more volume with the shape and atoms relaxed, at 0 K", "program": "dft", "known_error": "In our tests of r²SCAN on nine mostly stiff crystals without moments, the gap's dE/d ln V was on average 1.0 eV from the measured one and its dE/dP 7 meV per GPa, though a soft crystal's error per GPa can be many times that, and those tests say nothing of a magnet's slopes."}, "notes": ["The slopes leave out spin–orbit coupling, which can change them.", "The remaining notes are on the crystal's structure and ground state.", "With spin–orbit coupling a gap in r²SCAN+U is usually too narrow, so it needn't be nearer the real one than the gap without.", "The magnetic orders were compared without spin–orbit coupling, which is strong on Ir, and can change which is lowest.", "r²SCAN+U can choose the wrong magnetic order, or give one to a crystal that really has none."], "caution": "Some of these results are doubtful; see the notes after them.", "structure": {"cell": {"a": 8.056}, "sites": [["Ba", "8c", 0.25, 0.25, 0.25], ["Ni", "4a", 0, 0, 0], ["Ir", "4b", 0.5, 0.5, 0.5], ["O", "24e", 0.2591, 0, 0]], "relaxed_in": "r²SCAN+U (U = 2.4 eV on Ni)", "starting_structure": "a calculated one from the Alexandria database"}, "values": {"gap_slope_with_pressure_meV_per_GPa": -4.3, "gap_slope_with_log_volume_eV": 0.62, "least_direct_gap_slope_with_log_volume_eV": 0.62, "log_moment_slope_with_log_volume": 0.13, "hydrostatic_bulk_modulus_GPa": 143}, "ground_state": {"method": "r²SCAN+U", "program": "dft", "energy_above_hull_meV_per_atom": 0, "band_gap_eV": 0.79, "band_gap_with_spin_orbit_eV": 0.66, "magnetic_order": "antiferromagnetic"}, "notes_on_the_results": {"notes": ["With 2% less and more volume (steps of 0.02 in ln V), and the shape and atoms relaxed, in the same magnetic order, the pressure changes by +2.99 and −2.72 GPa, which is a bulk modulus of 143 GPa.", "The r²SCAN+U gap changes by −13 meV when squeezed and by +12 meV when stretched, so dE/d ln V is 0.62 eV and dE/dP is −4.3 meV per GPa.", "The gap stays direct, so the least direct gap has nearly the same slope.", "The integral of the spin density's size, which is 0.48 μB per atom, changes by −0.27% when squeezed and by +0.26% when stretched, so d ln m/d ln V is 0.13.", "A slope of under 1 eV in the volume is within the method's error, so even its sign is unsure.", "The remaining notes are on the crystal's structure and ground state.", "In its magnetic order, a distortion shifts atoms by up to 0.01 Å, which is averaged out in the structure that is given.", "The ground state's band edges weren't searched for again with spin–orbit coupling, so its gap with that may be too wide.", "The crystal has moments on Ir, which has no U, and in our tests on such compounds the gap in r²SCAN+U was typically a third of HSE06's."]}, "run_times": {"this_property": ["r²SCAN+U relaxation in a fixed cell, 6 runs (40 atoms, 80 k-points, spin-polarised): from 42 s (1 step) to 80 s (5 steps) on 16 vCPUs (AMD EPYC), summing to 6.9 min.", "r²SCAN+U single point with band energies, 3 runs (40 atoms, 80 k-points, bands at 33 k-points, spin-polarised): 52 to 75 s each on 16 vCPUs (AMD EPYC), summing to 3.1 min.", "Together these used 2.7 vCPU-hours."]}}